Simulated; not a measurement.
{"formula": "CaMg2Bi2", "space_group": "P-3m1", "property": "relaxed structure and ground state", "method": {"name": "rev-vdW-DF2", "program": "VASP 6.6.1", "in_general": "The crystal is relaxed with density functional theory in VASP, a plane-wave PAW code, using rev-vdW-DF2, a nonlocal van der Waals functional, with spin. DFT starts from a learned potential's guess (PET-MAD or PET-OMat) where that lies near the starting structure, and from the starting structure too where the guess goes far. A few collinear magnetic orders are tried wherever a moment survives, and the relaxation keeps the starting symmetry unless such an order lowers it. All this is at 0 K, for perfectly ordered crystals, without zero-point energy, spin–orbit coupling or a Hubbard U. VASP gives the energies, forces and stresses, and our own optimiser moves the atoms and the cell, with the stress corrected for the finite cutoff.", "caveats": ["Spin–orbit coupling, which is left out, may narrow or close this gap. In our tests on 266 insulators with bismuth, pooled over methods from PBE and r²SCAN to hybrids and G₀W₀, it took 0.45 eV off the gap in the median, and up to 1.7."]}, "structure": {"cell": {"a": 4.756, "c": 7.643}, "sites": [["Ca", "1a", 0, 0, 0], ["Mg", "2d", "1/3", "2/3", 0.3717], ["Bi", "2d", "1/3", "2/3", 0.7624]], "relaxed_in": "rev-vdW-DF2", "starting_structure": "a measured one from the Crystallography Open Database", "before_relaxation": {"space_group": "P-3m1", "cell": {"a": 4.724, "c": 7.651}, "sites": [["Ca", "1a", 0, 0, 0], ["Mg", "2d", "1/3", "2/3", 0.3699], ["Bi", "2d", "1/3", "2/3", 0.7587]]}}, "values": {"volume_Å3_per_atom": 29.94, "density_g_per_cm3": 5.62, "formation_energy_eV_per_atom": -0.596, "band_gap_eV": 0.54, "least_direct_gap_eV": 0.54, "magnetic_order": "none"}, "measured": ["Measured at 173 K: a = 4.724 Å and c = 7.651 Å (May et al., Inorganic Chemistry, 2011; COD 4326718). The relaxed volume is 1.2% larger. In the measured cell, the relaxed fractional coordinates put every atom within 0.03 Å of its measured place."], "notes_on_the_results": {"notes": ["Relaxed CaMg₂Bi₂: space group P-3m1, 5 atoms in the primitive cell, 29.94 Å³ per atom, 5.62 g/cm³", "Neighbours: Ca has 6 Bi at 3.29 Å [octahedron]. Mg has 4 Bi (3 at 2.93 and 1 at 2.99 Å) and 3 Mg at 3.37 Å. Bi has 4 Mg (3 at 2.93 and 1 at 2.99 Å) and 3 Ca at 3.29 Å. The shortest Ca–Mg distance is 3.95 Å.", "Formation energy: −0.596 eV per atom, from fcc Ca (space group Fm-3m), hcp Mg (space group P6_3/mmc) and rhombohedral Bi (space group R-3m).", "Magnetism: no moments survive from a start with parallel spins.", "Band gap (rev-vdW-DF2): 0.54 eV, direct, at Γ. Spin–orbit coupling, which is left out, may narrow or close this gap. In our tests on 266 insulators with bismuth, pooled over methods from PBE and r²SCAN to hybrids and G₀W₀, it took 0.45 eV off the gap in the median, and up to 1.7."]}, "run_times": {"this_calculation": ["VASP, rev-vdW-DF2 single point, 2 runs (5 atoms): 23 s (36 k-points, spin-polarised, light settings) and 35 s (196 k-points) on 16 vCPUs (AMD EPYC).", "The learned potential PET-OMat, finite-difference Hessian to precondition DFT's relaxation (5 atoms): 10 s on 4 vCPUs (AMD EPYC).", "VASP, rev-vdW-DF2 relaxation (5 atoms, 75 k-points, 3 steps): 55 s on 16 vCPUs (AMD EPYC).", "VASP, rev-vdW-DF2 single point with band energies (5 atoms, 196 k-points, bands at 155 k-points): 80 s on 16 vCPUs (AMD EPYC).", "Together these used 52 vCPU-minutes."]}}